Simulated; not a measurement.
{"formula": "ZnS", "space_group": "P6_3mc", "property": "the electronic and static permittivities, Born charges and optical vibrations at Γ", "method": {"name": "the dielectric response, starting from the crystal as relaxed in HSE06+D3", "program": "our DFT code", "run_in": "HSE06+D3", "as_run": ["Our DFT code calculated the response to a field and the vibrations at Γ by perturbation theory in HSE06+D3, for the relaxed crystal."], "by_quantity": ["birefringence: HSE06+D3, of the electrons alone, at long wavelengths; in size", "refractive index: HSE06+D3, of the electrons alone, at long wavelengths"], "in_general": "Perturbation theory gives the electronic permittivity and, except in most magnets, the Born charges. Where it can't take the ground state's functional, another stands in. Harmonic vibrations give the ions' part. Against measurements, r²SCAN's electronic permittivity was typically 5% off (HSE06's 2%), at worst 31% high or 66% low, and the top frequency 3%. Across 120 crystals, r²SCAN's static permittivity was typically 4% off below 20, and 21% above. Our DFT code gives the electrons' response and force constants. A repeat uses VASP. Our own scripts take slopes where runs give only forces or Berry phases, impose symmetry and sum rules, find the modes, and apply Gonze and Lee's formulas."}, "notes": ["Our DFT code calculated the response to a field and the vibrations at Γ by perturbation theory in HSE06+D3, for the relaxed crystal."], "values": {"electronic_permittivity": 5.11, "static_permittivity": 7.9, "refractive_index": 2.261, "birefringence": 0.021, "lowest_optical_vibration_at_Γ_in_cm⁻¹": 69, "highest_vibration_at_Γ_without_the_longitudinal_shift_in_cm⁻¹": 352, "highest_vibration_at_Γ_with_the_longitudinal_shift_in_cm⁻¹": 360}, "structure": {"cell": {"a": 3.785, "c": 6.206}, "sites": [["Zn", "2b", "1/3", "2/3", 0], ["S", "2b", "1/3", "2/3", 0.3743]], "relaxed_in": "HSE06+D3", "starting_structure": "a measured one from the Crystallography Open Database"}, "notes_on_the_results": {"notes": ["Electronic permittivity ε∞, with the ions held: 5.08 in the plane of a and b and 5.18 along c, with a mean of 5.11. Well below the gap and above the vibrations, the mean gives a refractive index of 2.261, and the birefringence is 0.021, with the higher index for a field along c.", "Born charges in e, as means over directions: Zn +1.96, S −1.96. For a shift and a field along c they are +2.03 and −2.03.", "Static permittivity, with the ions free and the cell held: 7.70 in the plane of a and b and 8.14 along c, with a mean of 7.85. Of the 2.74 that the ions add to the mean, 1.75 comes from the vibration at 291 cm⁻¹ (kinetic energy 67% S and 33% Zn) and 0.99 from that at 287 cm⁻¹ (67% S and 33% Zn). The polar vibrations' mean frequency, weighted by what each adds and taken over inverse squares, is 289 cm⁻¹.", "Optical vibrations at Γ, without the longitudinal shift, in cm⁻¹: 69 (×2), 202, 287*, 291* (×2), 298 (×2), 352. Those marked * are infrared-active. The lowest one's kinetic energy is 74% Zn and 26% S, and the highest one's 96% S. With the field that a long polar wave brings, the highest frequency in any direction is 360 cm⁻¹, and that vibration's kinetic energy is 67% S and 33% Zn."]}, "run_times": {"this_calculation": ["Our DFT code, HSE06+D3 DFPT Γ-point phonons with their ground state (4 atoms, 245 k-points): 4.8 min on 16 vCPUs (Intel Xeon).", "Our DFT code, HSE06 single point (4 atoms, 75 k-points): 13 s on 16 vCPUs (Intel Xeon).", "Our DFT code, HSE06 DFPT permittivity and Born charges with their ground state (4 atoms, 75 k-points, 600-point k-mesh for the field's response in a reduced basis, 32-point k-mesh for the exact exchange in that response): 6.7 min on 16 vCPUs (Intel Xeon).", "Together these used 3.1 vCPU-hours."]}}